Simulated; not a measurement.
{"formula": "Ca12Be17O29", "space_group": "F-43m", "property": "phonon spectrum", "method": {"name": "harmonic phonons by finite displacements in r²SCAN", "program": "The DFT code for the forces and phonopy 4.13 for the interpolation, with our own scripts for the force constants and sums", "known_error": "In our tests of r²SCAN on insulators without moments, the highest optical frequency at Γ, without any longitudinal shift, was typically 1.3% from the measured one (91 crystals) and the entropy at 298 K 1.2% (62), with nine in ten within about 6 and 4%, but one soft polar mode was 30% too low."}, "notes": ["The force constants are from frozen waves at 2 distinct wavevectors, on a superlattice that is at least 13 Å across.", "The LO–TO splitting is from Born charges and ε∞ found by perturbation theory with r²SCAN.", "The optical frequencies at Γ are without the shift of the longitudinal modes.", "The sums over the modes are given whether or not the crystal survives to each temperature, and leave out anharmonicity and thermal expansion.", "An instability between the calculated wavevectors could be missed, as could a weak one to a uniform strain.", "The Debye temperature is that of a Debye spectrum with the same mean frequency, and can lie far from the usual one, which rests on the sound waves.", "The dispersion's lines are in the reciprocal axes of the conventional cell, and run from Γ up to the wave that doubles the primitive cell. A point with * is interpolated, which is least sure for the lowest branches, and can make a real mode imaginary. At ζ = 0 the longitudinal modes have their shift for that direction. Only the lowest and the highest modes are listed, and … stands for the rest.", "The remaining notes are on the crystal's structure and ground state.", "The gap in r²SCAN is typically 20 to 30% too narrow, by our tests."], "values": {"has_imaginary_modes": false, "highest_frequency_cm-1": 1102, "optical_frequencies_at_gamma_cm-1": [138, 138, 138, 157, 167, 167, 167, 171, 171, 171, 176, 176, 176, 183, 183, 192, 192, 192, 193, 193, 196, 196, 196, 210, 210, 210, 221, 221, 221, 240, 240, 240, 242, 243, 243, 243, 260, 260, 260, 263, 263, 263, 264, 264, 264, 269, 274, 278, 278, 282, 282, 282, 289, 289, 289, 290, 291, 291, 291, 311, 311, 311, 328, 328, 339, 339, 339, 345, 345, 345, 351, 351, 374, 374, 378, 378, 378, 381, 381, 381, 402, 433, 433, 433, 437, 437, 437, 450, 450, 462, 462, 462, 470, 470, 470, 488, 488, 488, 497, 497, 503, 506, 506, 506, 510, 517, 517, 517, 541, 541, 551, 551, 551, 567, 567, 567, 580, 580, 580, 644, 653, 653, 653, 654, 654, 654, 681, 681, 681, 691, 691, 691, 707, 734, 734, 734, 735, 735, 735, 741, 741, 765, 796, 796, 796, 808, 808, 835, 835, 835, 849, 870, 890, 890, 890, 981, 981, 981, 986, 986, 989, 989, 989, 1012, 1012, 1012, 1034, 1034, 1050, 1050, 1050], "highest_longitudinal_frequency_at_gamma_cm-1": 1099, "frequencies_at_zone_boundary_cm-1": {"X": [98, 98, 123, 123, 134, 134, 139, 145, 151, 164, 164, 169, 176, 177, 186, 190, 192, 192, 193, 195, 195, 196, 202, 202, 203, 212, 212, 214, 214, 215, 219, 225, 225, 227, 228, 232, 232, 232, 232, 241, 248, 248, 257, 257, 262, 262, 263, 265, 268, 268, 274, 278, 278, 284, 290, 293, 295, 296, 296, 303, 303, 315, 319, 328, 328, 332, 335, 335, 339, 339, 340, 340, 343, 343, 347, 372, 372, 374, 384, 384, 389, 404, 412, 418, 428, 432, 432, 432, 437, 438, 439, 439, 463, 463, 466, 471, 472, 472, 479, 479, 485, 498, 501, 504, 504, 507, 518, 518, 518, 520, 520, 526, 528, 550, 550, 555, 566, 566, 574, 590, 590, 604, 640, 653, 653, 654, 654, 658, 672, 672, 681, 682, 684, 684, 704, 714, 724, 734, 735, 735, 742, 743, 743, 750, 791, 797, 797, 798, 808, 809, 830, 831, 835, 835, 870, 890, 890, 927, 976, 982, 982, 992, 995, 995, 997, 1000, 1005, 1009, 1009, 1015, 1033, 1051, 1051, 1102]}, "dispersion_cm-1": {"(ζ, 0, 0)": {"ζ = 0": [0, 0, 0, 138, 138, 138, 157, 167, 167, 167, 171, 171, 171, 176, 176, 176, 183, 183, 192, 192, 193, 193, 193, 196, 196, 196, 210, 210, 212, 221, 221, 222, "…", 1012, 1012, 1016, 1034, 1034, 1050, 1050, 1099], "ζ = 1/2*": [58, 58, 101, 133, 133, 137, 151, 151, 153, 158, 170, 170, 172, 178, 181, 182, 187, 187, 190, 194, 194, "…", 1011, 1011, 1027, 1033, 1050, 1050, 1101], "ζ = 1": [98, 98, 123, 123, 134, 134, 139, 145, 151, 164, 164, 169, 176, 177, 186, 190, 191, 191, 193, 195, 195, "…", 1009, 1009, 1015, 1033, 1051, 1051, 1102]}, "(ζ, ζ, 0)": {"ζ = 0": [0, 0, 0, 138, 138, 138, 157, 167, 167, 167, 171, 171, 171, 176, 176, 176, 183, 183, 192, 192, 193, 193, 193, 196, 196, 196, 210, 210, 212, 221, 221, 222, "…", 1012, 1012, 1016, 1034, 1034, 1050, 1050, 1099], "ζ = 1/2*": [81, 81, 117, 125, 129, 130, 146, 149, 154, 162, 168, 172, 177, 178, 181, "…", 1018, 1032, 1050, 1056, 1096], "ζ = 1": [98, 98, 123, 123, 134, 134, 139, 145, 151, 164, 164, 169, 176, 177, 186, 190, 191, 191, 193, 195, 195, "…", 1009, 1009, 1015, 1033, 1051, 1051, 1102]}, "(ζ, ζ, ζ)": {"ζ = 0": [0, 0, 0, 138, 138, 138, 157, 167, 167, 167, 171, 171, 171, 176, 176, 176, 183, 183, 192, 192, 193, 193, 193, 196, 196, 196, 210, 210, 212, 221, 221, 222, "…", 1012, 1012, 1016, 1034, 1034, 1050, 1050, 1099], "ζ = 1/4*": [50, 50, 87, 130, 130, 133, 157, 160, 160, 166, 166, 168, 171, 177, 177, 183, 183, 185, 192, 192, 194, 195, 195, "…", 1012, 1012, 1018, 1026, 1026, 1053, 1053, 1097], "ζ = 1/2*": [87, 87, 105, 105, 130, 151, 152, 160, 160, 163, 164, 164, 175, 175, 178, 181, 188, 188, 192, 192, 196, 196, 197, "…", 1014, 1014, 1017, 1017, 1021, 1056, 1056, 1094]}}, "density_of_states": {"bin_width_cm-1": 100, "percent_of_modes": [1, 12, 21, 13, 12, 11, 7, 8, 5, 5, 5, 0]}, "mean_frequency_cm-1": 481, "mean_frequency_by_element_cm-1": {"Ca": 236, "Be": 683, "O": 464}, "debye_temperature_of_the_mean_frequency_K": 923, "widest_gap_cm-1": 49, "branch_groups": [{"branches": 101, "range_cm-1": [0, 491], "kinetic_energy_percent": {"O": 52, "Ca": 35, "Be": 13}}, {"branches": 12, "range_cm-1": [497, 541], "kinetic_energy_percent": {"O": 78, "Be": 21}}, {"branches": 3, "range_cm-1": [548, 555], "kinetic_energy_percent": {"O": 76, "Be": 23}}, {"branches": 6, "range_cm-1": [566, 605], "kinetic_energy_percent": {"O": 60, "Be": 39}}, {"branches": 1, "range_cm-1": [630, 644], "kinetic_energy_percent": {"O": 63, "Be": 36}}, {"branches": 5, "range_cm-1": [652, 658], "kinetic_energy_percent": {"O": 62, "Be": 38}}, {"branches": 16, "range_cm-1": [671, 753], "kinetic_energy_percent": {"Be": 51, "O": 47}}, {"branches": 4, "range_cm-1": [765, 798], "kinetic_energy_percent": {"Be": 71, "O": 29}}, {"branches": 2, "range_cm-1": [807, 809], "kinetic_energy_percent": {"Be": 78, "O": 22}}, {"branches": 4, "range_cm-1": [830, 849], "kinetic_energy_percent": {"O": 52, "Be": 46}}, {"branches": 1, "range_cm-1": [870, 870], "kinetic_energy_percent": {"Be": 58, "O": 41}}, {"branches": 2, "range_cm-1": [889, 890], "kinetic_energy_percent": {"Be": 77, "O": 22}}, {"branches": 1, "range_cm-1": [925, 927], "kinetic_energy_percent": {"Be": 72, "O": 26}}, {"branches": 13, "range_cm-1": [976, 1035], "kinetic_energy_percent": {"Be": 79, "O": 21}}, {"branches": 2, "range_cm-1": [1050, 1056], "kinetic_energy_percent": {"Be": 72, "O": 27}}, {"branches": 1, "range_cm-1": [1094, 1102], "kinetic_energy_percent": {"Be": 68, "O": 31}}], "zero_point_energy_meV_per_atom": 89.5, "vibrational_free_energy_meV_per_atom": {"50 K": 89, "100 K": 89, "200 K": 84, "298 K": 73, "600 K": 7, "1000 K": -131}, "vibrational_entropy_J_per_K_mol_atoms": {"50 K": 0.3, "100 K": 2.2, "200 K": 8.0, "298 K": 13.6, "600 K": 27.2, "1000 K": 38.9}, "isochoric_heat_capacity_J_per_K_mol_atoms": {"50 K": 1.1, "100 K": 5.0, "200 K": 11.9, "298 K": 16.3, "600 K": 21.9, "1000 K": 23.7}, "isochoric_specific_heat_at_298_K_J_per_g_K": 0.862, "mean_on_site_force_constant_N_per_m": {"Ca": 152, "Be": 286, "O": 247}, "rms_displacement_along_one_axis_at_298_K_Å": {"Ca": 0.073, "Be": 0.078, "O": 0.076}, "rms_displacement_along_one_axis_at_0_K_Å": {"Ca": 0.045, "Be": 0.06, "O": 0.054}}, "structure": {"cell": {"a": 13.969}, "sites": [["Ca", "24f", 0.2065, 0, 0], ["Ca", "24g", 0.504, 0.25, 0.25], ["Be", "4a", 0, 0, 0], ["Be", "16e", 0.1744, 0.1744, 0.1744], ["Be", "16e", 0.3435, 0.3435, 0.3435], ["Be", "16e", 0.6585, 0.6585, 0.6585], ["Be", "16e", 0.8623, 0.8623, 0.8623], ["O", "4c", 0.25, 0.25, 0.25], ["O", "16e", 0.9309, 0.9309, 0.9309], ["O", "48h", 0.1135, 0.1135, 0.2508], ["O", "48h", 0.1142, 0.1142, 0.7493]], "relaxed_in": "r²SCAN", "starting_structure": "a measured one from the Crystallography Open Database"}, "ground_state": {"method": "r²SCAN", "program": "dft", "energy_above_hull_meV_per_atom": 21, "magnetic_order": "none"}, "notes_on_the_results": {"notes": ["The zone's boundary is listed only where a wave doubles the cell. The softest mode there has 43% of its kinetic energy on Ca, 42% on O and 15% on Be, and moves the atoms mostly across the wavevector. Ca moves furthest."]}, "run_times": {"this_property": ["r²SCAN single point (58 atoms, 16 k-points): 25 s on 4 vCPUs (AMD EPYC).", "r²SCAN single point, 48 runs: from 10 s (58 atoms, 16 k-points) to 37 s (116 atoms, 8 k-points) on 16 vCPUs, summing to 18 min.", "r²SCAN DFPT permittivity and Born charges with their ground state (58 atoms, 16 k-points, further k-points of its own for the field's response): 26 s on 16 vCPUs (AMD EPYC).", "phonopy, phonon spectrum and thermal properties from given force constants (58 atoms): 10 s on 4 vCPUs (AMD EPYC).", "phonopy, phonon density of states from given force constants (58 atoms): 4 s on 4 vCPUs (AMD EPYC).", "phonopy, phonon dispersion from given force constants (58 atoms): 3 s on 4 vCPUs (AMD EPYC).", "Together these used 5.1 vCPU-hours."]}}